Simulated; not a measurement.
{"formula": "YbS", "space_group": "Fm-3m", "property": "optical phonons", "units": {"highest phonon at Γ without LO–TO splitting": "cm⁻¹", "highest phonon at Γ with LO–TO splitting": "cm⁻¹", "TO phonon at Γ": "cm⁻¹", "LO phonon at Γ": "cm⁻¹"}, "notes": ["The starting structure is a measured one from the Crystallography Open Database, with 2 atoms in the primitive cell.", "A method without structure_from relaxed the crystal itself. Its time sums all of its runs on this crystal, with any search of magnetic orders. A method with structure_from starts from that ground state, whose runs its time leaves out, and so does one with relaxed_again_from, which then relaxes the crystal by its own method. Runs on elements and free atoms, which many crystals share, are mostly left out too. Machines differ, so like runs' times can differ severalfold. K-points are counted before symmetry."], "calculated": {"learned potentials": [{"method": "PET-OMat, harmonic, on a structure that the potential relaxed and DFT didn't", "program": "the learned potential PET-OMat", "relaxed_again_from": "r²SCAN", "calculation": "harmonic phonons in a learned potential", "values": {"highest phonon at Γ without LO–TO splitting": 270, "TO phonon at Γ": 270}, "vCPU_hours": 0.018, "longest_run": "phonopy, phonon spectrum and thermal properties from given force constants (2 atoms): 1 s on 4 vCPUs (Intel Xeon)"}], "the local density approximation": [{"method": "LDA", "program": "our DFT code", "structure_from": "LDA", "calculation": "lattice dynamics at Γ", "qualified_as": {"highest phonon at Γ with LO–TO splitting": "the same as without the splitting, since it is a metal in LDA", "LO phonon at Γ": "the same as its TO mode, since it is a metal in this method"}, "values": {"highest phonon at Γ without LO–TO splitting": 254, "highest phonon at Γ with LO–TO splitting": 254, "TO phonon at Γ": 254, "LO phonon at Γ": 254}, "vCPU_hours": 0.024, "longest_run": "Our DFT code, LDA DFPT Γ-point phonons with their ground state (2 atoms, 17×17×17 k-mesh): 22 s on 4 vCPUs (Intel Xeon)"}], "GGAs": [{"method": "AM05", "program": "VASP 6.6.1", "structure_from": "AM05", "calculation": "lattice dynamics at Γ", "qualified_as": {"highest phonon at Γ with LO–TO splitting": "the same as without the splitting, since it is a metal in AM05", "LO phonon at Γ": "the same as its TO mode, since it is a metal in this method"}, "values": {"highest phonon at Γ without LO–TO splitting": 237, "highest phonon at Γ with LO–TO splitting": 237, "TO phonon at Γ": 237, "LO phonon at Γ": 237}}, {"method": "BLYP", "program": "our DFT code", "structure_from": "BLYP", "calculation": "lattice dynamics at Γ", "qualified_as": {"highest phonon at Γ with LO–TO splitting": "the same as without the splitting, since it is a metal in BLYP", "LO phonon at Γ": "the same as its TO mode, since it is a metal in this method"}, "values": {"highest phonon at Γ without LO–TO splitting": 184, "highest phonon at Γ with LO–TO splitting": 184, "TO phonon at Γ": 184, "LO phonon at Γ": 184}, "vCPU_hours": 0.02, "longest_run": "Our DFT code, BLYP DFPT Γ-point phonons with their ground state (2 atoms, 16×16×16 k-mesh): 18 s on 4 vCPUs (Intel Xeon)"}, {"method": "PBE", "program": "our DFT code", "structure_from": "PBE", "calculation": "lattice dynamics at Γ", "qualified_as": {"highest phonon at Γ with LO–TO splitting": "the same as without the splitting, since it is a metal in PBE", "LO phonon at Γ": "the same as its TO mode, since it is a metal in this method"}, "values": {"highest phonon at Γ without LO–TO splitting": 215, "highest phonon at Γ with LO–TO splitting": 215, "TO phonon at Γ": 215, "LO phonon at Γ": 215}, "vCPU_hours": 0.024, "longest_run": "Our DFT code, PBE DFPT Γ-point phonons with their ground state (2 atoms, 17×17×17 k-mesh): 22 s on 4 vCPUs (Intel Xeon)"}, {"method": "PBEsol", "program": "our DFT code", "structure_from": "PBEsol", "calculation": "lattice dynamics at Γ", "qualified_as": {"highest phonon at Γ with LO–TO splitting": "the same as without the splitting, since it is a metal in PBEsol", "LO phonon at Γ": "the same as its TO mode, since it is a metal in this method"}, "values": {"highest phonon at Γ without LO–TO splitting": 241, "highest phonon at Γ with LO–TO splitting": 241, "TO phonon at Γ": 241, "LO phonon at Γ": 241}, "vCPU_hours": 0.027, "longest_run": "Our DFT code, PBEsol DFPT Γ-point phonons with their ground state (2 atoms, 17×17×17 k-mesh): 24 s on 4 vCPUs (Intel Xeon)"}, {"method": "revPBE", "program": "our DFT code", "structure_from": "revPBE", "calculation": "lattice dynamics at Γ", "qualified_as": {"highest phonon at Γ with LO–TO splitting": "the same as without the splitting, since it is a metal in revPBE", "LO phonon at Γ": "the same as its TO mode, since it is a metal in this method"}, "values": {"highest phonon at Γ without LO–TO splitting": 200, "highest phonon at Γ with LO–TO splitting": 200, "TO phonon at Γ": 200, "LO phonon at Γ": 200}, "vCPU_hours": 0.027, "longest_run": "Our DFT code, revPBE DFPT Γ-point phonons with their ground state (2 atoms, 17×17×17 k-mesh): 24 s on 4 vCPUs (Intel Xeon)"}, {"method": "RPBE", "program": "our DFT code", "structure_from": "RPBE", "calculation": "lattice dynamics at Γ", "qualified_as": {"highest phonon at Γ with LO–TO splitting": "the same as without the splitting, since it is a metal in RPBE", "LO phonon at Γ": "the same as its TO mode, since it is a metal in this method"}, "values": {"highest phonon at Γ without LO–TO splitting": 195, "highest phonon at Γ with LO–TO splitting": 195, "TO phonon at Γ": 195, "LO phonon at Γ": 195}, "vCPU_hours": 0.019, "longest_run": "Our DFT code, RPBE DFPT Γ-point phonons with their ground state (2 atoms, 16×16×16 k-mesh): 17 s on 4 vCPUs (Intel Xeon)"}], "GGAs with dispersion forces": [{"method": "BEEF-vdW", "program": "VASP 6.6.1", "structure_from": "BEEF-vdW", "calculation": "lattice dynamics at Γ", "qualified_as": {"highest phonon at Γ with LO–TO splitting": "the same as without the splitting, since it is a metal in BEEF-vdW", "LO phonon at Γ": "the same as its TO mode, since it is a metal in this method"}, "values": {"highest phonon at Γ without LO–TO splitting": 194, "highest phonon at Γ with LO–TO splitting": 194, "TO phonon at Γ": 194, "LO phonon at Γ": 194}}, {"method": "optB86b-vdW", "program": "VASP 6.6.1", "structure_from": "optB86b-vdW", "calculation": "lattice dynamics at Γ", "qualified_as": {"highest phonon at Γ with LO–TO splitting": "the same as without the splitting, since it is a metal in optB86b-vdW", "LO phonon at Γ": "the same as its TO mode, since it is a metal in this method"}, "values": {"highest phonon at Γ without LO–TO splitting": 232, "highest phonon at Γ with LO–TO splitting": 232, "TO phonon at Γ": 232, "LO phonon at Γ": 232}}, {"method": "optB88-vdW", "program": "VASP 6.6.1", "structure_from": "optB88-vdW", "calculation": "lattice dynamics at Γ", "qualified_as": {"highest phonon at Γ with LO–TO splitting": "the same as without the splitting, since it is a metal in optB88-vdW", "LO phonon at Γ": "the same as its TO mode, since it is a metal in this method"}, "values": {"highest phonon at Γ without LO–TO splitting": 222, "highest phonon at Γ with LO–TO splitting": 222, "TO phonon at Γ": 222, "LO phonon at Γ": 222}}, {"method": "PBE+D3", "program": "our DFT code", "structure_from": "PBE+D3", "calculation": "lattice dynamics at Γ", "qualified_as": {"highest phonon at Γ with LO–TO splitting": "the same as without the splitting, since it is a metal in PBE+D3", "LO phonon at Γ": "the same as its TO mode, since it is a metal in this method"}, "values": {"highest phonon at Γ without LO–TO splitting": 239, "highest phonon at Γ with LO–TO splitting": 239, "TO phonon at Γ": 239, "LO phonon at Γ": 239}, "vCPU_hours": 0.069, "longest_run": "Our DFT code, PBE+D3 DFPT Γ-point phonons with their ground state (2 atoms, 17×17×17 k-mesh): 62 s on 4 vCPUs (Intel Xeon)"}, {"method": "rev-vdW-DF2", "program": "VASP 6.6.1", "structure_from": "rev-vdW-DF2", "calculation": "lattice dynamics at Γ", "qualified_as": {"highest phonon at Γ with LO–TO splitting": "the same as without the splitting, since it is a metal in rev-vdW-DF2", "LO phonon at Γ": "the same as its TO mode, since it is a metal in this method"}, "values": {"highest phonon at Γ without LO–TO splitting": 230, "highest phonon at Γ with LO–TO splitting": 230, "TO phonon at Γ": 230, "LO phonon at Γ": 230}}, {"method": "revPBE+D3", "program": "our DFT code", "structure_from": "revPBE+D3", "calculation": "lattice dynamics at Γ", "qualified_as": {"highest phonon at Γ with LO–TO splitting": "the same as without the splitting, since it is a metal in revPBE+D3", "LO phonon at Γ": "the same as its TO mode, since it is a metal in this method"}, "values": {"highest phonon at Γ without LO–TO splitting": 247, "highest phonon at Γ with LO–TO splitting": 247, "TO phonon at Γ": 247, "LO phonon at Γ": 247}, "vCPU_hours": 0.024, "longest_run": "Our DFT code, revPBE+D3 DFPT Γ-point phonons with their ground state (2 atoms, 17×17×17 k-mesh): 22 s on 4 vCPUs (Intel Xeon)"}, {"method": "rVV10", "program": "VASP 6.6.1", "structure_from": "rVV10", "calculation": "lattice dynamics at Γ", "qualified_as": {"highest phonon at Γ with LO–TO splitting": "the same as without the splitting, since it is a metal in rVV10", "LO phonon at Γ": "the same as its TO mode, since it is a metal in this method"}, "values": {"highest phonon at Γ without LO–TO splitting": 217, "highest phonon at Γ with LO–TO splitting": 217, "TO phonon at Γ": 217, "LO phonon at Γ": 217}}, {"method": "vdW-DF-cx", "program": "VASP 6.6.1", "structure_from": "vdW-DF-cx", "calculation": "lattice dynamics at Γ", "qualified_as": {"highest phonon at Γ with LO–TO splitting": "the same as without the splitting, since it is a metal in vdW-DF-cx", "LO phonon at Γ": "the same as its TO mode, since it is a metal in this method"}, "values": {"highest phonon at Γ without LO–TO splitting": 240, "highest phonon at Γ with LO–TO splitting": 240, "TO phonon at Γ": 240, "LO phonon at Γ": 240}}, {"method": "vdW-DF2", "program": "VASP 6.6.1", "structure_from": "vdW-DF2", "calculation": "lattice dynamics at Γ", "qualified_as": {"highest phonon at Γ with LO–TO splitting": "the same as without the splitting, since it is a metal in vdW-DF2", "LO phonon at Γ": "the same as its TO mode, since it is a metal in this method"}, "values": {"highest phonon at Γ without LO–TO splitting": 185, "highest phonon at Γ with LO–TO splitting": 185, "TO phonon at Γ": 185, "LO phonon at Γ": 185}}, {"method": "vdW-DF3-opt2", "program": "VASP 6.6.1", "structure_from": "vdW-DF3-opt2", "calculation": "lattice dynamics at Γ", "qualified_as": {"highest phonon at Γ with LO–TO splitting": "the same as without the splitting, since it is a metal in vdW-DF3-opt2", "LO phonon at Γ": "the same as its TO mode, since it is a metal in this method"}, "values": {"highest phonon at Γ without LO–TO splitting": 233, "highest phonon at Γ with LO–TO splitting": 233, "TO phonon at Γ": 233, "LO phonon at Γ": 233}}], "meta-GGAs": [{"method": "LAK", "program": "VASP 6.6.1", "structure_from": "LAK", "calculation": "lattice dynamics at Γ", "qualified_as": {"highest phonon at Γ with LO–TO splitting": "the same as without the splitting, since it is a metal in LAK", "LO phonon at Γ": "the same as its TO mode, since it is a metal in this method"}, "values": {"highest phonon at Γ without LO–TO splitting": 212, "highest phonon at Γ with LO–TO splitting": 212, "TO phonon at Γ": 212, "LO phonon at Γ": 212}}, {"method": "MS2", "program": "VASP 6.6.1", "structure_from": "MS2", "calculation": "lattice dynamics at Γ", "qualified_as": {"highest phonon at Γ with LO–TO splitting": "the same as without the splitting, since it is a metal in MS2", "LO phonon at Γ": "the same as its TO mode, since it is a metal in this method"}, "values": {"highest phonon at Γ without LO–TO splitting": 242, "highest phonon at Γ with LO–TO splitting": 242, "TO phonon at Γ": 242, "LO phonon at Γ": 242}}, {"method": "OFR2", "program": "VASP 6.6.1", "structure_from": "OFR2", "calculation": "lattice dynamics at Γ", "qualified_as": {"highest phonon at Γ with LO–TO splitting": "the same as without the splitting, since it is a metal in OFR2", "LO phonon at Γ": "the same as its TO mode, since it is a metal in this method"}, "values": {"highest phonon at Γ without LO–TO splitting": 237, "highest phonon at Γ with LO–TO splitting": 237, "TO phonon at Γ": 237, "LO phonon at Γ": 237}}, {"method": "revTPSS", "program": "VASP 6.6.1", "structure_from": "revTPSS", "calculation": "lattice dynamics at Γ", "qualified_as": {"highest phonon at Γ with LO–TO splitting": "the same as without the splitting, since it is a metal in revTPSS", "LO phonon at Γ": "the same as its TO mode, since it is a metal in this method"}, "values": {"highest phonon at Γ without LO–TO splitting": 245, "highest phonon at Γ with LO–TO splitting": 245, "TO phonon at Γ": 245, "LO phonon at Γ": 245}}, {"method": "r²SCAN", "program": "our DFT code", "structure_from": "r²SCAN", "calculation": "lattice dynamics at Γ", "qualified_as": {"highest phonon at Γ with LO–TO splitting": "the same as without the splitting, since it is a metal in r²SCAN", "LO phonon at Γ": "the same as its TO mode, since it is a metal in this method"}, "values": {"highest phonon at Γ without LO–TO splitting": 226, "highest phonon at Γ with LO–TO splitting": 226, "TO phonon at Γ": 226, "LO phonon at Γ": 226}, "vCPU_hours": 0.1, "longest_run": "Our DFT code, r²SCAN DFPT Γ-point phonons with their ground state (2 atoms, 17×17×17 k-mesh): 23 s on 16 vCPUs (Intel Xeon)"}, {"method": "r²SCAN+D3", "program": "our DFT code", "structure_from": "r²SCAN+D3", "calculation": "lattice dynamics at Γ", "qualified_as": {"highest phonon at Γ with LO–TO splitting": "the same as without the splitting, since it is a metal in r²SCAN+D3", "LO phonon at Γ": "the same as its TO mode, since it is a metal in this method"}, "values": {"highest phonon at Γ without LO–TO splitting": 237, "highest phonon at Γ with LO–TO splitting": 237, "TO phonon at Γ": 237, "LO phonon at Γ": 237}, "vCPU_hours": 0.11, "longest_run": "Our DFT code, r²SCAN+D3 DFPT Γ-point phonons with their ground state (2 atoms, 17×17×17 k-mesh): 25 s on 16 vCPUs (Intel Xeon)"}, {"method": "r²SCAN+D4", "program": "our DFT code", "structure_from": "r²SCAN+D4", "calculation": "lattice dynamics at Γ", "qualified_as": {"highest phonon at Γ with LO–TO splitting": "the same as without the splitting, since it is a metal in r²SCAN+D4", "LO phonon at Γ": "the same as its TO mode, since it is a metal in this method"}, "values": {"highest phonon at Γ without LO–TO splitting": 232, "highest phonon at Γ with LO–TO splitting": 232, "TO phonon at Γ": 232, "LO phonon at Γ": 232}, "vCPU_hours": 0.044, "longest_run": "Our DFT code, r²SCAN+D4 finite-difference Γ-point phonons with their ground state (2 atoms, 17×17×17 k-mesh): 10 s on 16 vCPUs (Intel Xeon)"}, {"method": "r²SCAN+rVV10", "program": "our DFT code", "structure_from": "r²SCAN+rVV10", "calculation": "lattice dynamics at Γ", "qualified_as": {"highest phonon at Γ with LO–TO splitting": "the same as without the splitting, since it is a metal in r²SCAN+rVV10", "LO phonon at Γ": "the same as its TO mode, since it is a metal in this method"}, "values": {"highest phonon at Γ without LO–TO splitting": 236, "highest phonon at Γ with LO–TO splitting": 236, "TO phonon at Γ": 236, "LO phonon at Γ": 236}, "vCPU_hours": 0.16, "longest_run": "Our DFT code, r²SCAN+rVV10 finite-difference Γ-point phonons with their ground state (2 atoms, 17×17×17 k-mesh): 35 s on 16 vCPUs (Intel Xeon)"}, {"method": "r²SCAN-L", "program": "VASP 6.6.1", "structure_from": "r²SCAN-L", "calculation": "lattice dynamics at Γ", "qualified_as": {"highest phonon at Γ with LO–TO splitting": "the same as without the splitting, since it is a metal in r²SCAN-L", "LO phonon at Γ": "the same as its TO mode, since it is a metal in this method"}, "values": {"highest phonon at Γ without LO–TO splitting": 222, "highest phonon at Γ with LO–TO splitting": 222, "TO phonon at Γ": 222, "LO phonon at Γ": 222}}, {"method": "SCAN", "program": "VASP 6.6.1", "structure_from": "SCAN", "calculation": "lattice dynamics at Γ", "qualified_as": {"highest phonon at Γ with LO–TO splitting": "the same as without the splitting, since it is a metal in SCAN", "LO phonon at Γ": "the same as its TO mode, since it is a metal in this method"}, "values": {"highest phonon at Γ without LO–TO splitting": 232, "highest phonon at Γ with LO–TO splitting": 232, "TO phonon at Γ": 232, "LO phonon at Γ": 232}}], "hybrid functionals": [{"method": "B3LYP", "program": "our DFT code", "structure_from": "B3LYP", "calculation": "the dielectric response", "values": {"highest phonon at Γ with LO–TO splitting": 260, "LO phonon at Γ": 260}, "vCPU_hours": 1.1, "longest_run": "Our DFT code, B3LYP DFPT Γ-point phonons with their ground state (2 atoms, 9×9×9 k-mesh): 2.4 min on 16 vCPUs (Intel Xeon)"}, {"method": "B3LYP", "program": "our DFT code", "structure_from": "B3LYP", "calculation": "lattice dynamics at Γ", "values": {"highest phonon at Γ without LO–TO splitting": 170, "TO phonon at Γ": 170}, "vCPU_hours": 0.63, "longest_run": "Our DFT code, B3LYP DFPT Γ-point phonons with their ground state (2 atoms, 9×9×9 k-mesh): 2.4 min on 16 vCPUs (Intel Xeon)"}, {"method": "HSE06", "program": "our DFT code", "structure_from": "HSE06", "calculation": "the dielectric response", "values": {"highest phonon at Γ with LO–TO splitting": 266, "LO phonon at Γ": 266}, "vCPU_hours": 0.72, "longest_run": "Our DFT code, HSE06 DFPT Γ-point phonons with their ground state (2 atoms, 9×9×9 k-mesh): 77 s on 16 vCPUs (AMD EPYC)"}, {"method": "HSE06", "program": "our DFT code", "structure_from": "HSE06", "calculation": "lattice dynamics at Γ", "values": {"highest phonon at Γ without LO–TO splitting": 185, "TO phonon at Γ": 185}, "vCPU_hours": 0.34, "longest_run": "Our DFT code, HSE06 DFPT Γ-point phonons with their ground state (2 atoms, 9×9×9 k-mesh): 77 s on 16 vCPUs (AMD EPYC)"}, {"method": "HSE06+D3", "program": "our DFT code", "structure_from": "HSE06+D3", "calculation": "the dielectric response", "values": {"highest phonon at Γ with LO–TO splitting": 280, "LO phonon at Γ": 280}, "vCPU_hours": 1.3, "longest_run": "Our DFT code, HSE06+D3 DFPT Γ-point phonons with their ground state (2 atoms, 1,024 k-points): 3.9 min on 16 vCPUs (Intel Xeon)"}, {"method": "HSE06+D3", "program": "our DFT code", "structure_from": "HSE06+D3", "calculation": "lattice dynamics at Γ", "values": {"highest phonon at Γ without LO–TO splitting": 209, "TO phonon at Γ": 209}, "vCPU_hours": 1.0, "longest_run": "Our DFT code, HSE06+D3 DFPT Γ-point phonons with their ground state (2 atoms, 1,024 k-points): 3.9 min on 16 vCPUs (Intel Xeon)"}, {"method": "HSEsol", "program": "our DFT code", "structure_from": "HSEsol", "calculation": "the dielectric response", "values": {"highest phonon at Γ with LO–TO splitting": 270, "LO phonon at Γ": 270}, "vCPU_hours": 1.0, "longest_run": "Our DFT code, HSEsol DFPT permittivity and Born charges with their ground state (2 atoms, 6×6×6 k-mesh, 8×8×8 k-mesh for the field's response in a reduced basis, 4×4×4 k-mesh for the exact exchange in that response): 1.8 min on 16 vCPUs (Intel Xeon)"}, {"method": "HSEsol", "program": "our DFT code", "structure_from": "HSEsol", "calculation": "lattice dynamics at Γ", "values": {"highest phonon at Γ without LO–TO splitting": 196, "TO phonon at Γ": 196}, "vCPU_hours": 0.52, "longest_run": "Our DFT code, HSEsol DFPT Γ-point phonons with their ground state (2 atoms, 1,024 k-points): 59 s on 32 vCPUs (AMD EPYC)"}, {"method": "PBE0", "program": "our DFT code", "structure_from": "PBE0", "calculation": "the dielectric response", "values": {"highest phonon at Γ with LO–TO splitting": 269, "LO phonon at Γ": 269}, "vCPU_hours": 1.5, "longest_run": "Our DFT code, PBE0 DFPT permittivity and Born charges with their ground state (2 atoms, 9×9×9 k-mesh): 3.5 min on 16 vCPUs (Intel Xeon)"}, {"method": "PBE0", "program": "our DFT code", "structure_from": "PBE0", "calculation": "lattice dynamics at Γ", "values": {"highest phonon at Γ without LO–TO splitting": 185, "TO phonon at Γ": 185}, "vCPU_hours": 0.27, "longest_run": "Our DFT code, PBE0 DFPT Γ-point phonons with their ground state (2 atoms, 9×9×9 k-mesh): 61 s on 16 vCPUs (Intel Xeon)"}, {"method": "r²SCAN0", "program": "our DFT code", "structure_from": "r²SCAN0", "calculation": "the dielectric response", "values": {"highest phonon at Γ with LO–TO splitting": 277, "LO phonon at Γ": 277}, "vCPU_hours": 1.6, "longest_run": "Our DFT code, r²SCAN0 DFPT Γ-point phonons with their ground state (2 atoms, 9×9×9 k-mesh): 3.7 min on 16 vCPUs (Intel Xeon)"}, {"method": "r²SCAN0", "program": "our DFT code", "structure_from": "r²SCAN0", "calculation": "lattice dynamics at Γ", "values": {"highest phonon at Γ without LO–TO splitting": 193, "TO phonon at Γ": 193}, "vCPU_hours": 0.98, "longest_run": "Our DFT code, r²SCAN0 DFPT Γ-point phonons with their ground state (2 atoms, 9×9×9 k-mesh): 3.7 min on 16 vCPUs (Intel Xeon)"}, {"method": "r²SCANh", "program": "our DFT code", "structure_from": "r²SCANh", "calculation": "lattice dynamics at Γ", "values": {"highest phonon at Γ without LO–TO splitting": 201, "TO phonon at Γ": 201}, "vCPU_hours": 1.4, "longest_run": "Our DFT code, r²SCANh finite-difference Γ-point phonons with their ground state (2 atoms, 17×17×17 k-mesh): 2.6 min on 32 vCPUs (AMD EPYC)"}]}, "without_a_value": [{"methods": ["the dielectric response, on PBE in our DFT code"], "why": "Our set-up doesn't run it: A permittivity needs an insulator, and this crystal has no gap, or almost none. That goes by its ground state in PBE, and not by the real crystal."}, {"methods": ["the dielectric response, on PBE+D3 in our DFT code"], "why": "Our set-up doesn't run it: A permittivity needs an insulator, and this crystal has no gap, or almost none. That goes by its ground state in PBE+D3, and not by the real crystal."}, {"methods": ["the dielectric response, on r²SCAN in our DFT code"], "why": "Our set-up doesn't run it: A permittivity needs an insulator, and this crystal has no gap, or almost none. That goes by its ground state in r²SCAN, and not by the real crystal."}, {"methods": ["the dielectric response, on r²SCANh in our DFT code"], "why": "It ran, and gave no value of this that we count. Its report says: Permittivity: no result. In r²SCANh the crystal has no gap, or almost none, and a hybrid's response is calculated here only for an insulator."}, {"methods": ["the dielectric response, on LDA in our DFT code"], "why": "Our set-up doesn't run it: A permittivity needs an insulator, and this crystal has no gap, or almost none. That goes by its ground state in LDA, and not by the real crystal."}, {"methods": ["the dielectric response, on PBEsol in our DFT code"], "why": "Our set-up doesn't run it: A permittivity needs an insulator, and this crystal has no gap, or almost none. That goes by its ground state in PBEsol, and not by the real crystal."}, {"methods": ["the dielectric response, on RPBE in our DFT code"], "why": "Our set-up doesn't run it: A permittivity needs an insulator, and this crystal has no gap, or almost none. That goes by its ground state in RPBE, and not by the real crystal."}, {"methods": ["the dielectric response, on revPBE in our DFT code"], "why": "Our set-up doesn't run it: A permittivity needs an insulator, and this crystal has no gap, or almost none. That goes by its ground state in revPBE, and not by the real crystal."}, {"methods": ["the dielectric response, on BLYP in our DFT code"], "why": "Our set-up doesn't run it: A permittivity needs an insulator, and this crystal has no gap, or almost none. That goes by its ground state in BLYP, and not by the real crystal."}, {"methods": ["the dielectric response, on revPBE+D3 in our DFT code"], "why": "Our set-up doesn't run it: A permittivity needs an insulator, and this crystal has no gap, or almost none. That goes by its ground state in revPBE+D3, and not by the real crystal."}, {"methods": ["the dielectric response, on r²SCAN+rVV10 in our DFT code"], "why": "Our set-up doesn't run it: A permittivity needs an insulator, and this crystal has no gap, or almost none. That goes by its ground state in r²SCAN+rVV10, and not by the real crystal."}, {"methods": ["the dielectric response, on r²SCAN+D3 in our DFT code"], "why": "Our set-up doesn't run it: A permittivity needs an insulator, and this crystal has no gap, or almost none. That goes by its ground state in r²SCAN+D3, and not by the real crystal."}, {"methods": ["the dielectric response, on r²SCAN+D4 in our DFT code"], "why": "Our set-up doesn't run it: A permittivity needs an insulator, and this crystal has no gap, or almost none. That goes by its ground state in r²SCAN+D4, and not by the real crystal."}, {"methods": ["harmonic phonons in a learned potential (potential: PET-MAD), on r²SCAN in our DFT code"]}, {"methods": ["harmonic phonons in a learned potential (potential: PET-OMAD), on r²SCAN in our DFT code"]}]}